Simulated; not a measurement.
{"material": "amorphous Si₇₁Al₂₉ oxynitride with 65% N", "family": "silicate glasses and oxynitrides", "design": {"base": "Si", "second": "Al", "second_percent": 29, "third": null, "third_percent": 0, "fourth": null, "fourth_percent": 0, "nitrogen": 65}, "nominal_atomic_percent": {"Al": 12.08, "N": 37.92, "O": 20.42, "Si": 29.58}, "method": "One cell of this glass, which learned potentials quenched from the melt and DFT then relaxed. One cell's values scatter about the glass's. Springs kept the hot anions from pairing. So fast a quench leaves more disorder than a real glass has, and the composition may really crystallise or unmix. VASP then calculated the cells in r²SCAN+rVV10 at one k-point, without spin. A cell counts as relaxed if no force is over 0.15 eV/Å. A learned potential proposes how the ions follow a strain or a field, and directions in which it slides are pinned. That can leave one cell's modulus a fifth too high. The moduli are Voigt's averages, an upper bound. Neighbours are counted within 1.32 times the cation's usual distance to its three nearest anions, and their means are over the cations. The mean bond length averages each kind of bond's median. The formation energy is from the elements' crystals and molecules, whose runs had their own cutoff and k-meshes, with no correction. The electrons' responses are plain r²SCAN's. The spectrum is of independent electrons on a finer mesh, with the empty bands raised by HSE06's shift. Tauc's line is fitted where α is 30,000 to 200,000 per cm, and no gap is given where it ends well below the cells' lowest transitions. The index is at 633 nm, from ε∞ in a finite field, with that spectrum's dispersion.", "check_against_measurements": {"summary": "Against measurements on dense films and bulk glasses of oxides and oxynitrides, this method's mean error, and its root-mean-square error in a change, were: density 1% low and 5% (45 cases); Young's modulus 18% low and 21% (29 cases); index 1% high and 3% (34 cases); dielectric constant κ 3% low and 37% (76 cases); Tauc gap 13% low and 23% (31 cases, and 1 with no value). Over amorphous materials of all sorts, they were 1% high and 2% for 50 bond lengths, and 1% high and 13% for 53 coordination numbers. No formation energy or thermal conductivity was compared.", "properties": {"density": {"bar": "met", "least_change_taken_as_resolved": "12%"}, "Young's modulus": {"bar": "missed, with an error in a change of 21% (23% among films), against a bar of 11% and 64% for predicting no change", "least_change_taken_as_resolved": "26%"}, "refractive index": {"bar": "missed, with an error in a change of 4.1% among films, against a bar of 3.5% and 19% for predicting no change", "least_change_taken_as_resolved": "7%"}, "dielectric constant κ": {"bar": "missed, with an error in a change of 37% (45% among films), against a bar of 15% and 90% for predicting no change", "least_change_taken_as_resolved": "57%"}, "Tauc gap": {"bar": "missed, with an error in a change of 23%, against a bar of 9% and 39% for predicting no change", "least_change_taken_as_resolved": "26%"}, "mean bond length": {"bar": "missed, with an error in a change of 2.7% among films, against a bar of 2% and 22% for predicting no change", "least_change_taken_as_resolved": "4%"}, "mean coordination number": {"bar": "missed, with an error in a change of 13% (15% among films), against a bar of 10% and 69% for predicting no change", "least_change_taken_as_resolved": "17%"}}}, "atoms_in_the_cell": {"Al": 12, "N": 38, "O": 21, "Si": 30}, "density_g_per_cm3": 2.876, "youngs_modulus_gpa": 191.857, "mean_coordination": 4.071, "mean_bond_length_angstrom": 1.754, "formation_energy_ev_per_atom": -1.724, "bulk_modulus_gpa": 137.639, "shear_modulus_gpa": 75.672, "failures": [], "structure_from_the_learned_potential": {"cubic_cell_side_angstrom": 10.56, "positions_angstrom": {"Al": [[4.455, 4.453, 1.428], [5.738, 6.758, 7.493], [6.674, 1.052, 9.868], [6.194, 9.875, 7.44], [2.587, 8.137, 3.527], [6.904, 6.493, 0.141], [7.622, 4.15, 8.137], [5.403, 9.656, 2.569], [6.965, 4.384, 5.461], [8.092, 2.379, 4.151], [2.407, 8.571, 0.351], [9.401, 10.214, 7.349]], "N": [[3.021, 3.966, 2.574], [3.906, 9.471, 0.07], [0.803, 9.749, 0.033], [1.477, 0.456, 4.3], [3.412, 4.037, 5.341], [6.454, 2.383, 5.213], [9.157, 6.511, 3.658], [8.185, 0.323, 0.21], [6.22, 9.933, 9.202], [6.299, 2.933, 0.39], [2.542, 0.948, 1.494], [8.478, 4.198, 4.187], [6.254, 5.571, 4.153], [4.357, 4.565, 10.167], [7.676, 1.873, 2.47], [5.47, 7.189, 9.538], [6.643, 2.487, 8.552], [3.272, 6.467, 3.614], [0.396, 10.469, 6.523], [6.066, 8.311, 6.52], [9.103, 3.028, 0.389], [3.885, 1.586, 4.142], [7.598, 5.108, 9.621], [7.602, 5.354, 1.549], [10.174, 9.336, 4.086], [4.262, 1.528, 9.576], [6.374, 8.705, 1.139], [9.118, 8.734, 1.825], [2.618, 6.818, 10.193], [1.546, 8.336, 2.055], [4.085, 6.0, 7.716], [10.34, 0.988, 1.973], [5.239, 0.812, 6.804], [0.925, 4.91, 4.258], [5.259, 0.72, 1.544], [1.699, 4.737, 7.098], [4.236, 3.267, 7.818], [5.945, 10.28, 4.312]], "O": [[2.63, 1.145, 7.051], [3.591, 9.64, 3.166], [0.022, 7.261, 0.064], [5.334, 3.317, 2.802], [1.161, 5.73, 1.817], [0.915, 2.653, 5.692], [10.181, 6.327, 8.408], [7.827, 0.416, 7.087], [8.087, 3.19, 6.69], [5.383, 7.989, 3.662], [9.55, 8.809, 8.275], [9.804, 5.253, 6.214], [5.06, 6.073, 1.761], [7.774, 8.5, 4.383], [8.197, 7.831, 10.112], [0.776, 1.929, 10.138], [0.869, 4.601, 10.169], [9.397, 1.327, 4.531], [9.992, 3.711, 8.406], [6.759, 5.317, 6.991], [1.965, 8.375, 5.177]], "Si": [[0.855, 9.478, 5.195], [9.057, 8.202, 3.486], [2.111, 5.319, 3.06], [10.465, 3.3, 9.957], [4.029, 6.116, 9.448], [6.121, 2.123, 1.888], [5.294, 1.063, 5.039], [0.163, 8.678, 1.221], [3.941, 0.582, 0.449], [7.927, 9.232, 0.673], [1.408, 1.177, 6.004], [0.992, 0.746, 0.722], [1.272, 6.018, 0.251], [2.877, 0.564, 3.176], [7.719, 4.094, 0.402], [5.426, 8.825, 10.19], [5.067, 3.167, 9.428], [0.1, 5.01, 7.578], [4.004, 1.594, 7.796], [6.95, 1.943, 6.904], [7.744, 5.469, 3.207], [1.689, 4.082, 5.514], [3.475, 4.573, 7.078], [9.84, 5.238, 4.571], [8.834, 1.523, 1.267], [6.275, 8.722, 4.898], [4.97, 6.41, 3.361], [9.595, 7.549, 9.25], [10.338, 0.456, 3.593], [3.914, 3.28, 3.837]]}}, "structure_relaxed_by_dft": {"cubic_cell_side_angstrom": 10.551, "positions_angstrom": {"Al": [[4.445, 4.465, 1.434], [5.734, 6.769, 7.496], [6.72, 1.077, 9.839], [6.196, 9.881, 7.435], [2.581, 8.134, 3.523], [6.888, 6.49, 0.152], [7.605, 4.164, 8.117], [5.397, 9.644, 2.574], [6.969, 4.389, 5.462], [8.078, 2.37, 4.148], [2.4, 8.565, 0.336], [9.393, 10.22, 7.379]], "N": [[3.02, 3.973, 2.571], [3.896, 9.469, 0.056], [0.797, 9.729, 0.025], [1.475, 0.459, 4.307], [3.405, 4.038, 5.333], [6.442, 2.386, 5.196], [9.154, 6.496, 3.648], [8.203, 0.317, 0.202], [6.218, 9.949, 9.197], [6.323, 2.879, 0.355], [2.531, 0.937, 1.495], [8.469, 4.187, 4.176], [6.242, 5.56, 4.142], [4.389, 4.566, 10.164], [7.667, 1.865, 2.468], [5.471, 7.195, 9.53], [6.64, 2.506, 8.526], [3.264, 6.464, 3.608], [0.391, 10.465, 6.537], [6.057, 8.318, 6.521], [9.108, 3.023, 0.397], [3.889, 1.59, 4.129], [7.614, 5.114, 9.612], [7.581, 5.334, 1.547], [10.168, 9.32, 4.095], [4.234, 1.534, 9.568], [6.365, 8.701, 1.146], [9.112, 8.736, 1.835], [2.618, 6.81, 10.186], [1.544, 8.326, 2.052], [4.086, 5.997, 7.712], [10.338, 0.985, 1.979], [5.244, 0.829, 6.8], [0.92, 4.894, 4.252], [5.235, 0.718, 1.562], [1.701, 4.744, 7.096], [4.223, 3.267, 7.814], [5.949, 10.274, 4.313]], "O": [[2.639, 1.127, 7.03], [3.588, 9.628, 3.174], [0.018, 7.245, 0.06], [5.322, 3.311, 2.754], [1.147, 5.721, 1.817], [0.903, 2.655, 5.713], [10.156, 6.298, 8.411], [7.825, 0.435, 7.084], [8.074, 3.215, 6.666], [5.384, 7.988, 3.658], [9.504, 8.768, 8.236], [9.798, 5.244, 6.206], [5.053, 6.088, 1.757], [7.768, 8.47, 4.383], [8.183, 7.828, 10.118], [0.776, 1.91, 10.116], [0.878, 4.59, 10.158], [9.382, 1.324, 4.537], [9.995, 3.682, 8.396], [6.748, 5.334, 6.981], [1.964, 8.362, 5.181]], "Si": [[0.85, 9.464, 5.215], [9.057, 8.189, 3.489], [2.101, 5.315, 3.059], [10.466, 3.288, 9.951], [4.031, 6.114, 9.442], [6.12, 2.11, 1.869], [5.287, 1.065, 5.032], [0.162, 8.669, 1.223], [3.936, 0.584, 0.45], [7.921, 9.223, 0.679], [1.4, 1.175, 6.004], [0.989, 0.733, 0.72], [1.271, 6.013, 0.251], [2.875, 0.564, 3.173], [7.718, 4.083, 0.391], [5.425, 8.836, 10.181], [5.067, 3.158, 9.417], [0.099, 4.995, 7.574], [3.993, 1.594, 7.793], [6.935, 1.953, 6.888], [7.733, 5.459, 3.204], [1.681, 4.08, 5.519], [3.474, 4.574, 7.068], [9.827, 5.222, 4.563], [8.833, 1.516, 1.274], [6.275, 8.715, 4.898], [4.959, 6.411, 3.362], [9.572, 7.527, 9.242], [10.326, 0.452, 3.598], [3.914, 3.28, 3.827]]}}, "run_times": ["melt and quench on the learned potential PET-MAD-S 1.6 (with VASP's single points, to correct its pressure), 6 runs (98 to 103 atoms): 4,408 to 7,972 s each on 4 vCPUs (AMD EPYC, Intel Xeon).", "r²SCAN+rVV10 relaxation in VASP, 6 runs (98 to 103 atoms): 160 to 471 s each on 16 vCPUs (AMD EPYC, Intel Xeon).", "r²SCAN response to a field in VASP, 4 runs (98 to 103 atoms): 482 to 956 s each on 16 vCPUs (AMD EPYC, Intel Xeon).", "r²SCAN+rVV10 force constants in VASP, 4 runs (98 to 103 atoms): 422 to 662 s each on 16 vCPUs (AMD EPYC, Intel Xeon).", "r²SCAN+rVV10 elastic constants in VASP, 6 runs (98 to 103 atoms): 529 to 853 s each on 16 vCPUs (AMD EPYC, Intel Xeon).", "HSE06 levels in VASP, 4 runs (98 to 103 atoms): 84 to 250 s each on 16 vCPUs (AMD EPYC, Intel Xeon).", "r²SCAN optical spectrum in VASP, 4 runs (98 to 103 atoms): 417 to 597 s each on 16 vCPUs (AMD EPYC, Intel Xeon)."]}